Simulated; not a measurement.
{"formula": "ScRhTe", "space_group": "F-43m", "property": "second-order optical susceptibility", "method": {"name": "r²SCAN perturbation theory to third order, for the electrons at low frequency with the ions held", "program": "Our DFT code, with our own scripts for the figures over directions", "known_error": "In our tests on CdTe, ZnGeP₂, GaAs and ZnO, whose gaps in r²SCAN are under 1.5 eV, the largest entries were 1.2, 1.2, 1.35 and 3.2 times those measured with infrared light (ZnO's by Zu et al., arXiv:2304.14532), and a smaller entry was far rougher."}, "notes": ["The response has local fields but no excitons, and keeps r²SCAN's own gap, which is about 0.8 eV on its k-mesh, though a mesh can miss the band edges.", "d is half of χ⁽²⁾, in Voigt's notation with x, y and z along a, b and c. Symmetry, and Kleinman's at low frequency, gives the entries that aren't listed, and all change sign in the inverted crystal.", "A powder's d is Kurtz and Perry's root mean square over orientations, which ignores phase matching. The largest d is a size, without its sign.", "A direction in square brackets is a lattice vector's.", "The values leave out spin–orbit coupling."], "caution": "The crystal's structure or ground state is in some doubt; see the notes after the results.", "values": {"powder_d_pm_per_V": 370, "largest_d_with_pump_and_harmonic_polarised_alike_pm_per_V": 506, "light_polarised_for_that_d": "along [111]", "d_pm_per_V": {"d14": -438}, "refractive_index": 3.883, "miller_ratio_pm_per_V": 0.133}, "structure": {"cell": {"a": 6.276}, "sites": [["Sc", "4a", 0, 0, 0], ["Rh", "4c", 0.25, 0.25, 0.25], ["Te", "4b", 0.5, 0.5, 0.5]], "relaxed_in": "r²SCAN", "starting_structure": "a calculated one from the Materials Project"}, "ground_state": {"method": "r²SCAN", "program": "our DFT code", "energy_above_hull_meV_per_atom": 0, "magnetic_order": "none"}, "repeats": [{"of": "the static χ⁽²⁾", "report": ["Static χ⁽²⁾: not repeated. The semilocal gap is under 1.8 eV, which is too narrow for the k-points that we allow in ABINIT."]}], "notes_on_the_results": {"notes": ["Miller's ratio is the powder's d over the cube of the mean linear susceptibility. The run bounds its own numerical error at 0.51 pm/V in an entry of d.", "The remaining notes are on the crystal's structure and ground state.", "Without spin–orbit coupling, a narrow gap in r²SCAN of a compound of Sb, Te, Hg or Tl can be too wide as well as too narrow."]}, "run_times": {"this_property": ["Our DFT code, r²SCAN DFPT Raman tensors and χ⁽²⁾ with their ground state (3 atoms, 5×5×5 k-mesh, 11×11×11 k-mesh for the density and further k-points of its own for the field's response): 58 s on 16 vCPUs (AMD EPYC)."]}}